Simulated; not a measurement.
{"formula": "DyVO4", "space_group": "I4_1/amd", "property": "relaxed structure and formation energy", "method": {"name": "r²SCAN", "program": "our DFT code", "known_error": "On compounds of trivalent lanthanides with 4f in the core in our tests, it missed measured volumes by 1.5% and five formation enthalpies by 0.1 eV per atom on average. Its competing phases and elements may have used one too. Put on one zero, their energies agreed within 0.13 meV per atom in nine of ten, but about one magnetic run in fifty ended in another state."}, "notes": ["A learned potential took the relaxation's first steps, and DFT finished it. No distortion of lower symmetry was looked for, except any that an order of spins or orbitals brings, so the crystal may be unstable against one.", "The hull is built from a list of measured and predicted phases of these elements, in the same method. Most of those were relaxed by a learned potential and then loosely by DFT, which in a few left the potential's cell as it was.", "Dy is calculated as trivalent, with its 4f electrons held in the core, so their moment and levels are left out. Its PAW file is pslibrary's, regenerated with an added f projector that was set by agreement with VASP.", "The gap in r²SCAN is usually too narrow, but the 4f levels that are left out, above all Pr's and Tb's, can really lie inside a wide gap, and make the real one narrower still."], "structure": {"origin_choice": 2, "cell": {"a": 7.122, "c": 6.269}, "sites": [["Dy", "4a", 0, 0.75, 0.125], ["V", "4b", 0, 0.25, 0.375], ["O", "16h", 0, 0.066, 0.2008]], "relaxed_in": "r²SCAN", "before_relaxation": {"source": "a measured one from the Crystallography Open Database", "space_group": "I4_1/amd", "origin_choice": 2, "cell": {"a": 7.143, "c": 6.313}, "sites": [["Dy", "4a", 0, 0.75, 0.125], ["V", "4b", 0, 0.25, 0.375], ["O", "16h", 0, 0.065, 0.199]]}}, "values": {"formation_energy_eV_per_atom": -3.313, "energy_above_hull_meV_per_atom": 0, "band_gap_eV": 3.34, "gap_is_direct": true, "least_direct_gap_eV": 3.34, "density_g_per_cm3": 5.79, "volume_Å3_per_atom": 13.25, "magnetic_order_without_4f_moments": "none", "dimensions_of_bonding": 3, "is_polar": false, "nearest_neighbours_Å": {"V–O": 1.71, "Dy–O": 2.3}, "neighbours": {"Dy": "8 O (4 at 2.30 and 4 at 2.43 Å) [distorted DyO₈ triangular dodecahedron]", "V": "4 O at 1.71 Å [VO₄ tetrahedron, angles 100 to 114°]", "O": "1 V at 1.71 Å and 2 Dy at 2.30 and 2.43 Å"}, "shortest_distances_of_other_pairs_Å": {"Dy–V": 3.13, "Dy–Dy": 3.89, "V–V": 3.89}, "lowest_mixture_of_other_formulas": [{"formula": "Dy5V2O12", "space_group": "C2/m", "share_of_atoms": 0.633, "formation_energy_eV_per_atom": -3.543, "structure_is_from": "Alexandria"}, {"formula": "V2O5", "space_group": "P4/n", "share_of_atoms": 0.35, "formation_energy_eV_per_atom": -2.478, "structure_is_from": "our own calculations"}, {"formula": "O2", "space_group": "C2/m", "share_of_atoms": 0.017, "formation_energy_eV_per_atom": -0.028, "structure_is_from": "the Materials Project"}], "energy_above_that_mixture_meV_per_atom": -202}, "measured": ["Measured at an unlisted temperature: a = 7.143 Å and c = 6.313 Å (Fuess and Kallel, Journal of Solid State Chemistry 5, 11, 1972; COD 1526060). The relaxed volume is 1.3% smaller. In the measured cell, the relaxed fractional coordinates put every atom within 0.02 Å of its measured place.", "The measured optical gap is about 3.72 eV, at an unstated temperature, by diffuse reflectance, on a polycrystal, taken here to be of the form with space group I4_1/amd (Robinson et al., The Journal of Physical Chemistry C, 2019). The calculation holds the 4f electrons of Dy in the core, and so leaves out their levels, which may set a measured gap.", "The measured bulk modulus is 140 GPa, from the elastic constants (assessed by Errandonea et al., arXiv:0905.1206, 2009).", "The measured standard entropy is 24.72 J/(K·mol of atoms), at 298.15 K, by adiabatic calorimetry (Gavrichev et al., Inorganic Materials, 2014).", "The measured elastic constants are C₁₁ = 242 GPa, C₁₂ = 50 ± 4 GPa and C₆₆ = 15 GPa (quoted by Errandonea and Garg, arXiv:1805.12418, 2018).", "Measured: band gap 3.65 eV (powder, diffuse reflectance).", "Measured: volume 13.34 Å³/atom (diffraction).", "Measured: volume 13.42 Å³/atom (diffraction)."], "notes_on_the_results": {"notes": ["The formation energy is relative to hcp Dy (with weak ferromagnetic 5d moments in r²SCAN; another order or stacking of that metal may lie slightly lower), bcc V and O₂ molecules.", "The V₂O₅ in the mixture lies 12 meV per atom below a measured form, which is in space group Pmmn (COD 2020756).", "Learned potentials relaxed some other structures of this formula and put them higher, and DFT didn't calculate them, so one may still be lower. The nearest is in space group I4_1/a, and is estimated to lie about 20 meV per atom higher.", "The relaxed crystal is itself among the listed phases, one from the Materials Project, and the Materials Project or the COD lists a sample in its space group.", "Formation energies here have false steps from one lanthanide to the next. In our tests against measurement, and relative to La₂O₃, the sesquioxides in plain r²SCAN are bound too weakly by 0.4 eV for each Pr, 0.25 for Nd and 0.1 for Sm, and too strongly for Tb to Tm. The steps are smaller in alloys. The energy above the hull mostly cancels these steps. These calculations overstate the lanthanides' contraction. In our r²SCAN tests against measured cells, insulators' volumes were typically 2% too large with Pr or Nd and 1 to 2% too small with Dy to Tm, against 0.5% too large with Y, La or Lu.", "No moments survive from a start with parallel spins.", "The band gap is direct, at Γ."]}, "run_times": {"relaxation_and_ground_state": ["Our DFT code, r²SCAN single point, 2 runs (12 atoms): 9 s (4×4×4 k-mesh, spin-polarised) and 9 s (256 k-points) on 4 vCPUs (AMD EPYC).", "Our DFT code, r²SCAN relaxation (12 atoms, 4×4×4 k-mesh, 6 steps): 11 s on 4 vCPUs (AMD EPYC).", "Our DFT code, r²SCAN single point with band energies, 3 runs (12 atoms, 4×4×4 k-mesh): from 4 s (bands at 10 k-points) to 11 s (bands at 60 k-points) on 4 vCPUs (AMD EPYC), summing to 23 s.", "Together these used 3.5 vCPU-minutes."]}}